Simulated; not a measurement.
{"kind": "a ferroelectric domain wall's energy and its barrier to moving", "material": "GaP", "phase": "wurtzite (P6₃mc), whose non-polar parent has flat hexagonal layers. That phase is assumed, and needn't be the stable one, nor switch in practice", "condition": "on its own relaxed lattice", "wall": "180° wall on (31-40), an IDB* with a kink every 3½ cells, whose step moves those kinks", "method": "Plane-wave PAW DFT at 0 K, with no applied field and no zero-point energy, in our DFT code, whose builds are named with the runs below. The main method is r²SCAN+rVV10, on whose forces the structures were relaxed. The periodic cell has 140 sites and two walls, and is 32 Å long. Its first two vectors are the single domain's, and its third was free. The two domains were joined at a plane and relaxed, from 3 starts. The learned potential PET-MAD then relaxed 15 shaken or shifted copies of one wall, and found no other low form that passed our tests. The step is a climbing elastic band of 7 images, on which one wall moves by 0.92 Å to its next like place, everywhere at once. PET-MAD relaxed 4 starting paths, and DFT 2 of them, with steps that the potential proposed. All that was done again in r²SCAN and PBEsol, each from its own relaxed crystal. The values in LDA and HSE06 are single points on the main method's structures, stretched to each one's own lattice, which tend to agree better than separate relaxations would. Our DFT code's energies are on a 3×2×1 k-mesh through Γ, where the relaxations had it shifted, at a cutoff of 360 eV (300 in HSE06). Its search for lower electronic states was on for each of those points, which were closed shells, without spin. A real wall moves far more easily, by small nuclei and with the help of heat.", "numerical_checks": "In a few early wurtzites and PbTiO₃, VASP's wall energies and barriers on the same structures lay within 3% of these. In 19 walls a search three times as wide changed no energy by over 0.1%, and lowered no barrier by over 3.4 mJ/m² (7%). In short cells of 17 wurtzites and PbTiO₃ the RPA's wall energies lay 3 to 14% over r²SCAN's, and its barriers within 9%. In AgI, CuI and CuBr its energies were 25 to 290% higher, and its barriers up to 41%. In nine fluorites its energies lay within 3%, but for the Pbca wall's, which were about 10 mJ/m² (35 to 71%) lower, and its barriers were up to 54% higher. In longer cells GaN's values moved by under 1%, and the energy and barrier of PbTiO₃'s 90° wall by 1.5 and 11%.", "series": ["Domain walls in GaP, on its own relaxed lattice, changing the wall", "The 180° wall on (31-40), an IDB* with a kink every 3½ cells, whose step moves those kinks, in bulk GaP that is strained across its polar axis, changing the biaxial strain", "The 180° wall on (31-40), an IDB* with a kink every 3½ cells, whose step moves those kinks, in crystals of the wurtzite family on their own lattices, changing the crystal"], "lab_check": "No measured barrier or binding energy was found, nor any directly measured wall energy, so those are unchecked. The main method met five of six marks on walls' structure and gap, which were set beforehand. At GaN's (10-10) wall one domain's Ga layers lie 7.5 pm along c from the other's N layers, against a measured 8 ± 1 (7% less), and the wall expands by 4.7 pm, against 0 ± 4, which is the miss (1.7% of the planes' spacing; Labat et al., doi:10.1021/acsnano.5b03857). That plane is lower than (11-20), as is seen. The gap there is unchanged within 0.4%, where luminescence suggests a fall of 0.55% (arXiv:1607.04036). That met its mark only barely, so small changes of a gap shouldn't be trusted. In GaN with 31% Sc, the steps between facing columns are 2% larger for the metals, and 15% smaller for N, than those imaged in a film that its authors modelled at that share (arXiv:2312.08645).", "wall_energy_mJ_per_m2": {"r²SCAN+rVV10": 299.3, "r²SCAN": 279.5, "PBEsol": 265.9, "LDA": 288.8, "HSE06": 267.3}, "barrier_to_one_step_mJ_per_m2": {"r²SCAN+rVV10": 143.9, "r²SCAN": 143.9, "PBEsol": 137.1, "LDA": 143.4, "HSE06": 143.1}, "agreement": "The methods agree on the sign of the wall's energy, and span 11% of the largest value. The methods agree on the sign of the barrier, and span 5% of the largest value.", "frame": "The wall lies in the xy plane, with the domain A above it and B below, and a step moves it upwards, so that B grows. From the non-polar parent, A's cations are shifted against its anions towards +x, and B's towards −x, and at a 90° wall both towards +z as well. A row is a line of atoms along x.", "in_r²SCAN+rVV10": {"single_domain": {"lattice_Å": {"a": 3.831, "c": 6.322}, "change_of_polarisation_as_the_wall_passes_by_Berry_phases_µC_per_cm2": 189.3}, "expansion_across_the_wall_pm": 8, "offset_of_A's_cation_lattice_from_B's_along_x_and_y_pm": [97, 0], "rows_across_the_wall": {"columns": "element, height above the wall (Å), shift along x (Å) from the middle of its three anions in the basal plane and the two along c", "rows": ["Ga -7.5 -0.799", "Ga -7.2 -0.798", "Ga -6.6 -0.798", "Ga -6.3 -0.798", "Ga -5.7 -0.802", "Ga -5.4 -0.797", "Ga -4.8 -0.804", "Ga -4.4 -0.800", "Ga -3.8 -0.804", "Ga -3.5 -0.805", "Ga -2.9 -0.809", "Ga -2.6 -0.803", "Ga -2.0 -0.677", "Ga -1.7 -0.806", "Ga -1.1 -0.682", "Ga -0.8 -0.673", "Ga -0.2 -0.680", "Ga 0.2 0.680", "Ga 0.8 0.673", "Ga 1.1 0.682", "Ga 1.7 0.806", "Ga 2.0 0.677", "Ga 2.6 0.803", "Ga 2.9 0.809", "Ga 3.5 0.805", "Ga 3.8 0.804", "Ga 4.4 0.800", "Ga 4.8 0.804", "Ga 5.4 0.797", "Ga 5.7 0.802", "Ga 6.3 0.798", "Ga 6.6 0.799", "Ga 7.2 0.798", "Ga 7.5 0.799", "Ga 8.1 0.798"]}, "bonds_and_charges": {"about": "An ion's neighbours are the counter-ions within 1.27 times the mean of its three shortest bonds.", "in_a_domain": {"Ga": {"ions_by_number_of_neighbours": {"4": 2}, "shortest_mean_longest_bond_Å": [2.352, 2.354, 2.363], "least_and_most_Bader_charge": [0.93, 0.93]}, "P": {"least_and_most_Bader_charge": [-0.93, -0.93]}}, "within_2.9_Å_of_the_wall": {"Ga": {"ions_by_number_of_neighbours": {"4": 12}, "shortest_mean_longest_bond_Å": [2.324, 2.349, 2.375], "least_and_most_Bader_charge": [0.93, 0.94]}, "P": {"least_and_most_Bader_charge": [-0.94, -0.92]}}, "the_same_at_the_top_of_the_step": {"Ga": {"ions_by_number_of_neighbours": {"3": 1, "4": 12}, "shortest_mean_longest_bond_Å": [2.306, 2.346, 2.394], "least_and_most_Bader_charge": [0.92, 0.95]}, "P": {"least_and_most_Bader_charge": [-1.03, -0.91]}}}, "step": {"wall's_area_in_the_cell_Å2": 87.3, "images'_energies_meV": [0, 346, 784, 654, 500, 648, 783, 348, 0], "share_of_the_step's_dipole_by_formal_charges": [0.0, 0.11, 0.29, 0.4, 0.5, 0.6, 0.71, 0.89, 1.0], "furthest_move": "Ga, by 0.98 Å", "order": "The cell's 2 moving rows go one after another.", "field_that_would_tilt_every_image_below_the_start_to_first_order_MV_per_cm": 33.0}}, "in_r²SCAN": {"lattice_Å": {"a": 3.843, "c": 6.338}, "change_of_polarisation_as_the_wall_passes_by_Berry_phases_µC_per_cm2": 188.0}, "in_PBEsol": {"lattice_Å": {"a": 3.833, "c": 6.319}, "change_of_polarisation_as_the_wall_passes_by_Berry_phases_µC_per_cm2": 189.0}, "band_edges": {"about": "On the k-mesh, with the potentials lined up in the middles of the domains.", "r²SCAN+rVV10": {"gap_of_a_single_domain_eV": 1.733, "gap_of_the_cell_with_walls_eV": 1.736, "shifts_of_its_valence_and_conduction_edges_eV": [-0.03, -0.02]}, "HSE06": {"gap_of_a_single_domain_eV": 2.133, "gap_of_the_cell_with_walls_eV": 2.146, "shifts_of_its_valence_and_conduction_edges_eV": [-0.03, -0.01]}}, "structure_in_r²SCAN+rVV10": {"about": "The atoms within 5.5 Å of the plane where the domains were joined, in Å.", "cell": [[6.322, 0.0, 0.0], [0.0, 13.813, 0.0], [-0.001, 7.969, 32.377]], "atoms": ["Ga -0.409 10.514 -5.402", "P 3.550 10.508 -5.412", "Ga 2.748 -1.181 -4.805", "P 0.387 -1.175 -4.786", "Ga -0.410 6.802 -4.487", "P 3.550 6.791 -4.490", "Ga 2.748 8.915 -3.880", "P 0.388 8.924 -3.863", "Ga -0.415 3.088 -3.566", "P 3.557 3.084 -3.585", "Ga 2.744 5.194 -2.962", "P 0.396 5.205 -2.961", "Ga -0.414 -0.637 -2.636", "P 3.564 -0.651 -2.664", "Ga 2.746 1.464 -2.108", "P 0.376 1.484 -2.059", "Ga -0.415 9.462 -1.712", "P 3.564 9.444 -1.737", "Ga 2.745 11.557 -1.176", "P 0.377 11.579 -1.126", "Ga -0.410 5.788 -0.842", "P 3.548 5.742 -0.833", "Ga 2.748 7.843 -0.242", "P 0.386 7.874 -0.198", "Ga 0.562 2.023 0.243", "P 2.923 1.992 0.199", "Ga 3.719 4.078 0.843", "P -0.238 4.125 0.835", "Ga 0.564 12.123 1.177", "P 2.931 12.101 1.128", "Ga 3.724 0.403 1.713", "P -0.255 0.422 1.739", "Ga 0.563 8.403 2.109", "P 2.934 8.383 2.061", "Ga 3.723 10.504 2.638", "P -0.255 10.518 2.665", "Ga 0.565 4.673 2.963", "P 2.914 4.662 2.962", "Ga 3.724 6.778 3.567", "P -0.247 6.783 3.585", "Ga 0.561 0.951 3.881", "P 2.922 0.943 3.864", "Ga 3.721 3.064 4.488", "P -0.240 3.075 4.492", "Ga 0.561 11.047 4.807", "P 2.922 11.041 4.789", "Ga 3.718 13.166 5.404", "P -0.241 13.172 5.415"]}, "run_times": ["r²SCAN+rVV10 relaxation of the unit cell in our DFT code, with starts or steps proposed by the learned potential PET-MAD, and its Berry phases (4 atoms): 29 s on 8 vCPUs (AMD EPYC).", "r²SCAN+rVV10 relaxations and elastic bands of a clean wall in our DFT code, with starts or steps proposed by the learned potential PET-MAD (140 atoms): 1,587 s on 16 vCPUs (AMD EPYC 9R45).", "r²SCAN+rVV10 single points in our DFT code, with a search for lower electronic states (140 atoms): 221 s on 16 vCPUs (Intel Xeon).", "LDA relaxation of the unit cell in our DFT code, with starts or steps proposed by the learned potential PET-MAD, and its Berry phases (4 atoms): 89 s on 8 vCPUs (Intel Xeon).", "LDA single points in our DFT code, with a search for lower electronic states (140 atoms): 120 s on 16 vCPUs (Intel Xeon).", "HSE06 relaxation of the unit cell in our DFT code, with starts or steps proposed by the learned potential PET-MAD (4 atoms): 53 s on 8 vCPUs (Intel Xeon).", "HSE06 single points in our DFT code, with a search for lower electronic states (140 atoms): 2,107 s on 16 vCPUs (Intel Xeon).", "r²SCAN relaxation of the unit cell in our DFT code, with starts or steps proposed by the learned potential PET-MAD, and its Berry phases (4 atoms): 24 s on 8 vCPUs (AMD EPYC).", "r²SCAN relaxations and elastic bands of a clean wall in our DFT code, with starts or steps proposed by the learned potential PET-MAD (140 atoms): 3,175 s on 16 vCPUs (Intel Xeon 6975P-C).", "r²SCAN single points in our DFT code, with a search for lower electronic states (140 atoms): 168 s on 16 vCPUs (Intel Xeon 6975P-C).", "PBEsol relaxation of the unit cell in our DFT code, with starts or steps proposed by the learned potential PET-MAD, and its Berry phases (4 atoms): 27 s on 8 vCPUs (AMD EPYC).", "PBEsol relaxations and elastic bands of a clean wall in our DFT code, with starts or steps proposed by the learned potential PET-MAD (140 atoms): 1,133 s on 16 vCPUs (AMD EPYC 9R45).", "PBEsol single points in our DFT code, with a search for lower electronic states (140 atoms): 106 s on 16 vCPUs (Intel Xeon 6975P-C)."]}